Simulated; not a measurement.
{"formula": "Ba2RhIrGa6", "space_group": "C2/m", "property": "electric field gradients and quadrupole couplings", "method": {"name": "r²SCAN", "program": "dft", "known_error": "These runs use's own PAW data, which differ from the ground state's."}, "notes": ["The gradients are for atoms at rest. Vzz is the tensor's principal value of largest size. A coupling is the size of eQVzz/h, for the isotope's tabulated quadrupole moment Q (Stone, IAEA, INDC(NDS)-0833, 2021). A site's number counts its element's sites in the structure's order.", "Spin–orbit coupling is left out, which can move the gradients at and beside Ir. In our tests it moved some heavy elements' by next to nothing, and Bi's in Bi₂Se₃ by over half."], "caution": "Some of these results are doubtful; see the notes after them.", "structure": {"cell": {"a": 12.12, "b": 6.282, "c": 7.273, "beta": 126.91}, "sites": [["Ba", "4i", 0.2509, 0, 0.8456], ["Rh", "2a", 0, 0, 0], ["Ir", "2d", 0, 0.5, 0.5], ["Ga", "4i", 0.2494, 0, 0.3308], ["Ga", "8j", 0.053, 0.2472, 0.3034]], "relaxed_in": "r²SCAN", "starting_structure": "a calculated one from the Alexandria database"}, "values": {"sites": {"Ba": {"Vzz_1e21_V_per_m2": 4.72, "asymmetry": 0.65, "isotope": "137Ba", "quadrupole_coupling_size_MHz": 26.9, "highest_NQR_line_MHz": 14.4}, "Rh": {"Vzz_1e21_V_per_m2": -5.79, "asymmetry": 0.66}, "Ir": {"Vzz_1e21_V_per_m2": -9.94, "asymmetry": 0.69, "Vzz_axis": "at 86° to its shortest bond (to Ga)", "isotope": "191Ir", "quadrupole_coupling_size_MHz": 196, "highest_NQR_line_MHz": 106}, "Ga1": {"Vzz_1e21_V_per_m2": -12.1, "asymmetry": 0.28, "isotope": "69Ga", "quadrupole_coupling_size_MHz": 50.0, "highest_NQR_line_MHz": 25.3}, "Ga2": {"Vzz_1e21_V_per_m2": -16.1, "asymmetry": 0.72, "isotope": "69Ga", "quadrupole_coupling_size_MHz": 66.7, "highest_NQR_line_MHz": 36.1}}}, "ground_state": {"method": "r²SCAN", "program": "dft", "energy_above_hull_meV_per_atom": 15, "magnetic_order": "none"}, "notes_on_the_results": {"notes": ["By Löwdin's projections in the DFT code, Ir's d orbitals hold 8.08 electrons, and dxy + dx²−y² − (dxz + dyz)/2 − dz² is −0.14, with z along the axis of Vzz. These counts move charge from anions to cations, so they compare only between sites with like neighbours, and to about 0.03 electron. A positive imbalance makes Vzz more positive, but uneven p orbitals, which aren't counted, often outweigh it.", "The gradient at Ir is less sure than the known error says.", "At Ba, Rh, Ga1 and Ga2, a coarser mesh of k-points may change the gradient by up to a quarter, or by 0.04 × 10²¹ V/m² where it is small."]}, "run_times": {"this_property": ["r²SCAN single point with electric field gradients (10 atoms, 1,728 k-points): 50 s on 16 vCPUs (Intel Xeon).", "r²SCAN single point with electric field gradients on a coarser k-mesh as a check (10 atoms, 900 k-points): 96 s on 4 vCPUs (Intel Xeon).", "r²SCAN single point (10 atoms, 384 k-points): 18 s on 16 vCPUs (AMD EPYC).", "Together these used 25 vCPU-minutes."]}}